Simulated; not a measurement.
{"formula": "C12H13F3N2O4", "space_group": "P2_1", "property": "refractive index and optical absorption", "method": {"name": "r²SCAN+rVV10 by independent particles, moved to HSE06's gap, without excitons, local fields, phonons or spin–orbit coupling", "program": "dft", "known_error": "In our tests on three crystals of molecules or rare-gas atoms the refractive index was 6 to 9% too high, partly because their relaxed cells are denser than the measured ones."}, "notes": ["Local fields, which are strong in a molecule or a molecular ion, would lower the index most along its bonds, and can halve the birefringence, though they hardly changed a carbonate's.", "The onsets rest on HSE06's gap, which is too narrow in such crystals, and leave out excitons, which lower a real edge and so take back much of that error, or reverse it. In our two tests, that gap lay 0.3 and 0.4 eV above the measured edge of absorption.", "Coordinates of k are in the reciprocal axes of the conventional cell.", "The remaining notes are on the crystal's structure and ground state.", "In a crystal of molecules, the gap in r²SCAN+rVV10 was typically 35 to 45% narrower than by G₀W₀ in our tests."], "structure": {"cell": {"a": 7.796, "b": 5.872, "c": 13.6, "beta": 93.12}, "sites": [["C", "2a", 0.0114, -0.0069, 0.3718], ["C", "2a", 0.143, 0.5933, 0.038], ["C", "2a", 0.1648, 0.7231, 0.1234], ["C", "2a", 0.1758, 0.1335, 0.3991], ["C", "2a", 0.2126, 0.6659, 0.9513], ["C", "2a", 0.2525, 0.9293, 0.1211], ["C", "2a", 0.2906, 0.1145, 0.7931], ["C", "2a", 0.3068, 0.8675, 0.9498], ["C", "2a", 0.3241, 1, 0.0349], ["C", "2a", 0.3499, 0.0604, 0.6911], ["C", "2a", 0.3926, 0.9465, 0.8598], ["C", "2a", 0.4005, 0.8109, 0.7012], ["H", "2a", 0.0732, 0.4336, 0.0388], ["H", "2a", 0.1176, 0.6618, 0.1919], ["H", "2a", 0.1534, 0.0807, 0.7954], ["H", "2a", 0.1948, 0.5642, 0.8853], ["H", "2a", 0.2495, 0.078, 0.6323], ["H", "2a", 0.2691, 1.0331, 0.1869], ["H", "2a", 0.3161, 0.2903, 0.8151], ["H", "2a", 0.3449, 0.4922, 0.4071], ["H", "2a", 0.3508, 0.7684, 0.4415], ["H", "2a", 0.3963, 0.1575, 0.0335], ["H", "2a", 0.4772, 0.1052, 0.5256], ["H", "2a", 0.5294, 0.8616, 0.3329], ["H", "2a", 0.5197, 1.0163, 0.8805], ["O", "2a", 0.1909, 0.3183, 0.357], ["O", "2a", 0.2727, 0.0395, 0.4639], ["O", "2a", 0.4214, 0.7516, 0.7958], ["O", "2a", 0.422, 0.6773, 0.6353], ["N", "2a", 0.4264, 0.6331, 0.42], ["N", "2a", 0.5052, 0.1936, 0.6735], ["F", "2a", 0.0744, 0.5677, 0.7104], ["F", "2a", 0.0491, 0.7721, 0.3572], ["F", "2a", 0.097, 0.5011, 0.5546]], "relaxed_in": "r²SCAN+rVV10", "starting_structure": "a measured one from the Crystallography Open Database"}, "values": {"refractive_index_at_long_wavelengths": 1.64, "electronic_permittivity": 2.7, "refractive_index_at_589_nm": 1.67, "refractive_index_at_589_nm_by_polarisation": {"nearly perpendicular to the bc plane": 1.57, "along b": 1.69, "at 10° from c": 1.74}, "birefringence_at_long_wavelengths": 0.16, "birefringence_at_589_nm": 0.177, "abbe_number": 36, "onset_of_direct_absorption_at_1_per_μm_eV": 5.38, "onset_above_band_gap_eV": 0.0, "onset_of_direct_absorption_at_10_per_μm_eV": 5.53, "direct_absorption_at_589_nm_per_μm": 0, "efficiency_of_an_ideal_solar_cell_0.5_μm_thick_by_direct_absorption_percent": 0.0}, "ground_state": {"method": "r²SCAN+rVV10", "program": "dft", "energy_above_hull_meV_per_atom": 276, "magnetic_order": "none"}, "notes_on_the_results": {"notes": ["Every transition is moved up by 0.80 eV, which makes the least direct gap 5.38 eV, as in HSE06. That is also its band gap.", "The transition across r²SCAN+rVV10's least direct gap, at the zone-boundary point k = (0.5, 0, −0.5), is allowed: its Kane energy 2|p|²/m is 1.10 eV, as a mean over polarisations.", "Some polarisation reaches 1 per μm at 5.38 eV, and at 5.51 eV all of them do, a spread of 0.12 eV. The first polarisation lies along b and the last at 3° from a, 90° apart.", "Up to 12 eV, the mean ε₂, smoothed by 0.1 eV, has peaks of 4.7 at 6.1 eV, 2.3 at 7.3 eV and 1.7 at 10.3 eV.", "The remaining notes are on the crystal's structure and ground state.", "Its volume ends 9% smaller than in the measured structure from which it began. The calculation leaves out thermal and zero-point expansion."]}, "run_times": {"this_property": ["HSE06 single point with band energies (68 atoms, 12 k-points, bands at 7 k-points): 1.7 min on 16 vCPUs (Intel Xeon).", "r²SCAN+rVV10 single point with independent-particle optics (68 atoms, 32 k-points, 16-point k-mesh for the optics, 272 bands, k·p interpolation between the k-points): 87 s on 16 vCPUs (Intel Xeon).", "r²SCAN+rVV10 single point with independent-particle optics (68 atoms, 32 k-points, 1 k-point for the optics, 107 empty bands): 84 s on 16 vCPUs (Intel Xeon).", "Together these used 73 vCPU-minutes."]}}